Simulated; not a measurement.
{"subject": "A step of wet etching: the Si–Ge bond of SiHF₂–GeH₃, attacked in water by HF₂⁻, with 3 further water molecules", "context": "The cluster is a free molecule that stands for one site of SiGe, with no lattice to hold it. The etchant is met in buffered and dilute HF. Clusters and etchants are crossed systematically, so this needn't be a workable etch, and one step's rate isn't a film's etch rate.", "cluster_smiles": "F[SiH:1](F)[GeH3:2]", "etchant_smiles": "[F-:3].F", "numbered_atoms": "1 is the centre, 2 leaves it, and 3 or an atom like it attacks. Protons on N, O, S and halogens are free to move, so the names are of the starting forms.", "total_charge": -1, "method": {"search": "A learned potential (OrbMol-v2), with a correction for the solvent that we fitted to DFT, searched at random for the complexes, intermediates and saddles, with protons passing directly or by way of the other molecules. It kept only paths on which the named etchant breaks the named bond, though a water may bind the centre too, and which leave the cluster's other bonds whole. So an attack by another of the molecules, on another bond or on a capping group may be faster. Most of that search ran on a quicker network that we taught to copy the potential, which then refined the lowest. All structures are closed shells, so no path by way of radicals, or of the solid's own electrons and holes, was searched.", "structures_and_vibrations": "B3LYP-D4 in PySCF, in a C-PCM continuum of water with SMD's radii (but at least 2 Å for metals), then converged the lowest candidates, followed each saddle downhill to both its ends by relaxations in short steps, and gave the vibrations, by differences of its forces. Its basis is def2-SVP on H to F, and def2-TZVP on heavier atoms without the main groups' f functions, with diffuse functions on N, chalcogens and halogens. Every structure, vibration and energy here is from DFT or beyond. ", "energies": "Final energies are single points by PySCF, in the def2-TZVPD basis with density fitting, in SMD's continuum of water at 25 °C, with SMD18's radii for Br and I and at least 2 Å for each metal. Elements past Kr have def2's scalar-relativistic core potentials, and there is no other relativity, no spin–orbit coupling and no counterpoise correction. The second continuum is C-PCM, with 1.2 times the van der Waals radii (1.32 Å for H, and at least 2.4 Å for metals) and no surface tensions. The values in a vacuum are on the same structures. There most ions with two or more negative charges don't bind their last electrons, which only the basis holds in. CCSD(T) is a composite estimate of its basis limit in a vacuum, with ωB97M-V's solvation energy added: Hartree–Fock in quadruple zeta, MP2's correlation extrapolated from triple and quadruple zeta (both by PySCF), and Psi4's DLPNO-CCSD(T) less its local MP2 in triple zeta, with its normal cut-offs, but for a tight one on pairs and looser ones on triples. The bases are jun-cc-pV(n+d)Z for H, B to F and Al to Cl, cc-pwCVnZ for the d block, and aug-cc-pwCVnZ less its highest diffuse shell for the heavier p block, with core potentials from Cu on. The d block's outer cores and the heavier p block's d shells are correlated, and other cores are frozen. On 14 small reactions of ours, the local approximation was 0.014 eV (0.6% of their mean size) from canonical CCSD(T) on average, and at most 0.04 eV (3%), and bound every complex a little too weakly.", "charges_and_bond_orders": "Charges, Wiberg's bond orders (both in intrinsic atomic orbitals) and frontier levels are ωB97M-V's in SMD. Atoms are numbered by their lines in that point's own structure, and angles are in degrees.", "free_energies": "A free energy adds to each method's energy the zero-point and thermal terms of a rigid rotor and harmonic oscillator, with Grimme's free-rotor entropy for soft modes, at 1 mol/L. Each state is the lowest arrangement that was found for it, with no symmetry number or entropy of conformers, so values are for one bond. Changes of conformer and of hydrogen bonds, the moves of protons away from an intermediate's centre or within the reactants' and products' complexes, and a metal's uptake of water are all taken to be fast.", "barriers_and_rates": "The barrier is the largest rise in free energy along the path, from the separate reactants, their complex, or any intermediate that is reached before that rise's top. B3LYP-D4, with estimated thermal terms, judges which minima off the path are so reached. But where such a minimum seemed deep enough to raise the barrier, and its way in lay within about 30 kJ/mol of that top, ωB97M-V at 25 °C settles it for all methods. Every method's barrier is along the path that is lowest by ωB97M-V, which needn't be its own lowest. Rates are Eyring's, with no tunnelling or recrossing. The continuum is that of pure water at 25 °C at every temperature, which is a rough stand-in for a hot or concentrated bath, and its own entropy is counted in the energy. Bringing molecules together costs a gas's entropy here, so a barrier from the separate reactants probably grows too fast with temperature, by roughly 15 kJ/mol in 100 K, and these rates give no reliable activation energy."}, "known_errors": "These calculations missed their check against measurements, in every method. On 31 measured rates of molecules in water, ωB97M-V's barriers are 13 kJ/mol (17%) off on average, which is over a hundredfold in rate. It orders 49 of 53 clearly different pairs of molecules' rates rightly, but its differences are about as far off as the measured ones are large. Against 19 etch rates of Si, Ge and their compounds, each taken as one site's barrier, it's 27 kJ/mol (30%) off, and orders only 16 of 21 clear pairs rightly, so it doesn't predict selectivities. Its 22 activation energies are 30 kJ/mol (51%) too low on average. No molecule tested an oxidation, fluoride's attack on Si, or any bond of Si or Ge but Si–O, and nothing tested HfO₂, ZrO₂, a low-k film or any III–V compound but AlN. For bonds of Ge, ωB97M-V rightly makes SiGe slower than Si in TMAH, but with a barrier 40 kJ/mol (46%) too high. That of Ge in H₂O₂ is 57 (83%) too high, which wrongly makes it slower than Si there, though it really etches far faster. In our own tests, three new searches in place of the one, with an earlier and less thorough way of following them up, moved 102 barriers by 4 kJ/mol (6%) on average, 13 of them by over 10, and by at most 26. Converging and vibrating the structures again in a triple-zeta basis on every atom moved 21 smaller cases' barriers by 1.2 kJ/mol (1.4%) on average, and by at most 4. The forces leave out the grid's response. Adding it, on a finer grid, moved 34 structures' free energies by 0.3 kJ/mol on average (0.4% of a typical barrier), and by at most 3.", "separate_reactants": {"about": "The zero of every level is the cluster alone at 1 mol/L, and the etchant together with its waters at 1 mol/L, each in the continuum. The etchant's waters are arranged as in a further search, for forms with fewer hydrogen bonds, whose softer vibrations lower the free energy. ", "cluster": {"centre": "Si2", "centre's_charge": 1.38, "centre's_neighbours": [{"atoms": "Si2–Ge4", "group": "GeH₃, which leaves", "length_ang": 2.385, "bond_order": 0.95, "charge": 0.19}, {"atoms": "Si2–F1", "group": "F", "length_ang": 1.622, "bond_order": 0.63, "charge": -0.59, "hydrogen_bonds_accepted": 0, "angle_from_the_leaving_atom": 110}, {"atoms": "Si2–F3", "group": "F", "length_ang": 1.622, "bond_order": 0.63, "charge": -0.59, "hydrogen_bonds_accepted": 0, "angle_from_the_leaving_atom": 110}, {"atoms": "Si2–H5", "group": "H", "length_ang": 1.476, "bond_order": 0.88, "charge": -0.18, "angle_from_the_leaving_atom": 119}], "highest_filled_eV": -10.286, "lowest_empty_eV": 1.073}, "etchant_with_its_waters": {"molecules": "HF₂⁻ + 3 H₂O", "highest_filled_eV": -11.33, "imaginary_modes_counted_as_real_per_cm": ["52i"]}}, "mechanism": "associative: the centre takes a new group, and the bond breaks afterwards", "lowest_path_found": [{"point": "saddle 1", "what": "Between the two ends of its descents, Si2–F5 forms.", "unstable_mode_per_cm": "84i", "that_mode_mostly_changes": ["Si2–F5"], "free_energy_at_25_C_kJ_per_mol": {"ωB97M-V": 27.8, "PBE0-D3(BJ)": 34.2, "r²SCAN-D4": 27.5, "LC-ωPBE-D3(BJ)": 33.8, "ωB97M-V in C-PCM": 26.5}, "energy_without_thermal_terms_by_ωB97M-V_kJ_per_mol": -35.9, "centre": "Si2", "centre's_charge": 1.35, "centre's_neighbours": [{"atoms": "Si2–Ge4", "group": "GeH₃, which leaves", "length_ang": 2.377, "bond_order": 0.94, "charge": 0.18}, {"atoms": "Si2–F1", "group": "F", "length_ang": 1.632, "bond_order": 0.61, "charge": -0.6, "hydrogen_bonds_accepted": 0, "angle_from_the_leaving_atom": 112}, {"atoms": "Si2–F3", "group": "F", "length_ang": 1.652, "bond_order": 0.57, "charge": -0.62, "hydrogen_bonds_accepted": 0, "angle_from_the_leaving_atom": 104}, {"atoms": "Si2–F5", "group": "F", "length_ang": 2.37, "bond_order": 0.14, "charge": -0.6, "hydrogen_bonds_accepted": 2, "angle_from_the_leaving_atom": 79}, {"atoms": "Si2–H10", "group": "H", "length_ang": 1.467, "bond_order": 0.88, "charge": -0.19, "angle_from_the_leaving_atom": 126}]}, {"point": "intermediate 1", "what": "an adduct", "molecules": "GeSiH₄F₃⁻ + HF + 3 H₂O", "free_energy_at_25_C_kJ_per_mol": {"ωB97M-V": 2.9, "PBE0-D3(BJ)": 6.8, "r²SCAN-D4": -1.8, "LC-ωPBE-D3(BJ)": 9.8, "ωB97M-V in C-PCM": 1.4}, "energy_without_thermal_terms_by_ωB97M-V_kJ_per_mol": -73.2, "centre": "Si2", "centre's_charge": 1.38, "centre's_neighbours": [{"atoms": "Si2–Ge4", "group": "GeH₃, which leaves", "length_ang": 2.4, "bond_order": 0.91, "charge": 0.12}, {"atoms": "Si2–F1", "group": "F", "length_ang": 1.763, "bond_order": 0.44, "charge": -0.64, "hydrogen_bonds_accepted": 1, "angle_from_the_leaving_atom": 90}, {"atoms": "Si2–F3", "group": "F", "length_ang": 1.668, "bond_order": 0.56, "charge": -0.59, "hydrogen_bonds_accepted": 1, "angle_from_the_leaving_atom": 120}, {"atoms": "Si2–F5", "group": "F", "length_ang": 1.749, "bond_order": 0.45, "charge": -0.64, "hydrogen_bonds_accepted": 1, "angle_from_the_leaving_atom": 92}, {"atoms": "Si2–H10", "group": "H", "length_ang": 1.479, "bond_order": 0.87, "charge": -0.21, "angle_from_the_leaving_atom": 125}]}, {"point": "saddle 2", "what": "Between the two ends of its descents, Si2–F6 forms and H14 moves from F6 to O7.", "unstable_mode_per_cm": "202i", "that_mode_mostly_changes": ["F6–H14", "Si2–F6", "O7–H14"], "free_energy_at_25_C_kJ_per_mol": {"ωB97M-V": 31.5, "PBE0-D3(BJ)": 37.8, "r²SCAN-D4": 24.6, "LC-ωPBE-D3(BJ)": 40.5, "ωB97M-V in C-PCM": 30.3}, "energy_without_thermal_terms_by_ωB97M-V_kJ_per_mol": -44.3, "centre": "Si2", "centre's_charge": 1.43, "centre's_neighbours": [{"atoms": "Si2–Ge4", "group": "GeH₃, which leaves", "length_ang": 2.425, "bond_order": 0.83, "charge": 0.09}, {"atoms": "Si2–F1", "group": "F", "length_ang": 1.73, "bond_order": 0.47, "charge": -0.66, "hydrogen_bonds_accepted": 0, "angle_from_the_leaving_atom": 89}, {"atoms": "Si2–F3", "group": "F", "length_ang": 1.686, "bond_order": 0.52, "charge": -0.65, "hydrogen_bonds_accepted": 0, "angle_from_the_leaving_atom": 99}, {"atoms": "Si2–F5", "group": "F", "length_ang": 1.773, "bond_order": 0.43, "charge": -0.63, "hydrogen_bonds_accepted": 1, "angle_from_the_leaving_atom": 90}, {"atoms": "Si2–F6", "group": "F", "length_ang": 2.275, "bond_order": 0.18, "charge": -0.61, "hydrogen_bonds_accepted": 1, "angle_from_the_leaving_atom": 83}, {"atoms": "Si2–H10", "group": "H", "length_ang": 1.483, "bond_order": 0.82, "charge": -0.26, "angle_from_the_leaving_atom": 161}], "other_changing_bonds": [{"atoms": "F6–H14", "length_ang": 1.187, "bond_order": 0.36}, {"atoms": "O7–H14", "length_ang": 1.164, "bond_order": 0.46}]}, {"point": "intermediate 2", "what": "an adduct", "molecules": "GeSiH₄F₄²⁻ + H₃O⁺ + 2 H₂O", "free_energy_at_25_C_kJ_per_mol": {"ωB97M-V": 25.3, "PBE0-D3(BJ)": 32.6, "r²SCAN-D4": 17.5, "LC-ωPBE-D3(BJ)": 37.1, "ωB97M-V in C-PCM": 30.6}, "energy_without_thermal_terms_by_ωB97M-V_kJ_per_mol": -60.3, "centre": "Si2", "centre's_charge": 1.48, "centre's_neighbours": [{"atoms": "Si2–Ge4", "group": "GeH₃, which leaves", "length_ang": 2.472, "bond_order": 0.74, "charge": 0.02}, {"atoms": "Si2–F1", "group": "F", "length_ang": 1.736, "bond_order": 0.46, "charge": -0.67, "hydrogen_bonds_accepted": 0, "angle_from_the_leaving_atom": 89}, {"atoms": "Si2–F3", "group": "F", "length_ang": 1.83, "bond_order": 0.38, "charge": -0.61, "hydrogen_bonds_accepted": 1, "angle_from_the_leaving_atom": 89}, {"atoms": "Si2–F5", "group": "F", "length_ang": 1.73, "bond_order": 0.47, "charge": -0.67, "hydrogen_bonds_accepted": 0, "angle_from_the_leaving_atom": 90}, {"atoms": "Si2–F6", "group": "F", "length_ang": 1.785, "bond_order": 0.42, "charge": -0.63, "hydrogen_bonds_accepted": 1, "angle_from_the_leaving_atom": 90}, {"atoms": "Si2–H10", "group": "H", "length_ang": 1.5, "bond_order": 0.78, "charge": -0.3, "angle_from_the_leaving_atom": 177}]}, {"point": "saddle 3", "what": "Between the two ends of its descents, Si2–Ge4 breaks.", "unstable_mode_per_cm": "64i", "that_mode_mostly_changes": ["Si2–Ge4"], "free_energy_at_25_C_kJ_per_mol": {"ωB97M-V": 38.4, "PBE0-D3(BJ)": 47.2, "r²SCAN-D4": 30.2, "LC-ωPBE-D3(BJ)": 70.2, "ωB97M-V in C-PCM": 44.0}, "energy_without_thermal_terms_by_ωB97M-V_kJ_per_mol": -43.5, "centre": "Si2", "centre's_charge": 1.74, "centre's_neighbours": [{"atoms": "Si2–Ge4", "group": "GeH₃, which leaves", "length_ang": 3.332, "bond_order": 0.19, "charge": -0.32}, {"atoms": "Si2–F1", "group": "F", "length_ang": 1.65, "bond_order": 0.56, "charge": -0.62, "hydrogen_bonds_accepted": 0, "angle_from_the_leaving_atom": 176}, {"atoms": "Si2–F3", "group": "F", "length_ang": 1.748, "bond_order": 0.46, "charge": -0.6, "hydrogen_bonds_accepted": 1, "angle_from_the_leaving_atom": 83}, {"atoms": "Si2–F5", "group": "F", "length_ang": 1.688, "bond_order": 0.52, "charge": -0.65, "hydrogen_bonds_accepted": 0, "angle_from_the_leaving_atom": 87}, {"atoms": "Si2–F6", "group": "F", "length_ang": 1.677, "bond_order": 0.54, "charge": -0.59, "hydrogen_bonds_accepted": 1, "angle_from_the_leaving_atom": 79}, {"atoms": "Si2–H10", "group": "H", "length_ang": 1.473, "bond_order": 0.82, "charge": -0.26, "angle_from_the_leaving_atom": 76}]}, {"point": "intermediate 3", "what": "an intermediate with the bond broken and a new group on the centre", "molecules": "SiHF₄⁻ + GeH₃⁻ + H₃O⁺ + 2 H₂O", "free_energy_at_25_C_kJ_per_mol": {"ωB97M-V": 0.3, "PBE0-D3(BJ)": 7.5, "r²SCAN-D4": -12.3, "LC-ωPBE-D3(BJ)": 25.6, "ωB97M-V in C-PCM": -2.3}, "energy_without_thermal_terms_by_ωB97M-V_kJ_per_mol": -66.7, "centre": "Si2", "centre's_charge": 1.81, "centre's_neighbours": [{"atoms": "Si2–Ge4", "group": "GeH₃, which leaves", "length_ang": 4.494, "bond_order": 0, "charge": -0.32}, {"atoms": "Si2–F1", "group": "F", "length_ang": 1.652, "bond_order": 0.57, "charge": -0.58, "hydrogen_bonds_accepted": 1, "angle_from_the_leaving_atom": 65}, {"atoms": "Si2–F3", "group": "F", "length_ang": 1.693, "bond_order": 0.52, "charge": -0.65, "hydrogen_bonds_accepted": 0, "angle_from_the_leaving_atom": 83}, {"atoms": "Si2–F5", "group": "F", "length_ang": 1.637, "bond_order": 0.6, "charge": -0.6, "hydrogen_bonds_accepted": 0, "angle_from_the_leaving_atom": 52}, {"atoms": "Si2–F6", "group": "F", "length_ang": 1.73, "bond_order": 0.48, "charge": -0.62, "hydrogen_bonds_accepted": 1, "angle_from_the_leaving_atom": 96}, {"atoms": "Si2–H10", "group": "H", "length_ang": 1.471, "bond_order": 0.83, "charge": -0.24, "angle_from_the_leaving_atom": 172}]}, {"point": "saddle 4", "what": "Between the two ends of its descents, H14 moves from O8 to Ge4.", "unstable_mode_per_cm": "337i", "that_mode_mostly_changes": ["Ge4–H14", "O8–H14"], "free_energy_at_25_C_kJ_per_mol": {"ωB97M-V": -1.5, "PBE0-D3(BJ)": 5.1, "r²SCAN-D4": -15.9, "LC-ωPBE-D3(BJ)": 22.3, "ωB97M-V in C-PCM": -5.6}, "energy_without_thermal_terms_by_ωB97M-V_kJ_per_mol": -65.7, "note": "By ωB97M-V, with the thermal terms, it lies under a neighbouring minimum, and so is no barrier from that side.", "centre": "Si2", "centre's_charge": 1.8, "centre's_neighbours": [{"atoms": "Si2–Ge4", "group": "GeH₃, which leaves", "length_ang": 4.453, "bond_order": 0, "charge": -0.26}, {"atoms": "Si2–F1", "group": "F", "length_ang": 1.651, "bond_order": 0.57, "charge": -0.58, "hydrogen_bonds_accepted": 1, "angle_from_the_leaving_atom": 64}, {"atoms": "Si2–F3", "group": "F", "length_ang": 1.73, "bond_order": 0.48, "charge": -0.62, "hydrogen_bonds_accepted": 1, "angle_from_the_leaving_atom": 96}, {"atoms": "Si2–F5", "group": "F", "length_ang": 1.638, "bond_order": 0.6, "charge": -0.6, "hydrogen_bonds_accepted": 0, "angle_from_the_leaving_atom": 52}, {"atoms": "Si2–F6", "group": "F", "length_ang": 1.692, "bond_order": 0.52, "charge": -0.65, "hydrogen_bonds_accepted": 0, "angle_from_the_leaving_atom": 83}, {"atoms": "Si2–H10", "group": "H", "length_ang": 1.471, "bond_order": 0.83, "charge": -0.24, "angle_from_the_leaving_atom": 172}], "other_changing_bonds": [{"atoms": "Ge4–H14", "length_ang": 1.994, "bond_order": 0.4}, {"atoms": "O8–H14", "length_ang": 1.129, "bond_order": 0.51}]}, {"point": "the products' complex", "molecules": "SiHF₄⁻ + GeH₄ + 3 H₂O", "free_energy_at_25_C_kJ_per_mol": {"ωB97M-V": -121.5, "PBE0-D3(BJ)": -99.1, "r²SCAN-D4": -118.7, "LC-ωPBE-D3(BJ)": -105.6, "ωB97M-V in C-PCM": -121.2}, "energy_without_thermal_terms_by_ωB97M-V_kJ_per_mol": -186.1, "centre": "Si2", "centre's_charge": 1.8, "centre's_neighbours": [{"atoms": "Si2–Ge4", "group": "GeH₄, which leaves", "length_ang": 4.364, "bond_order": 0, "charge": 0.38}, {"atoms": "Si2–F1", "group": "F", "length_ang": 1.648, "bond_order": 0.58, "charge": -0.59, "hydrogen_bonds_accepted": 1}, {"atoms": "Si2–F3", "group": "F", "length_ang": 1.728, "bond_order": 0.48, "charge": -0.63, "hydrogen_bonds_accepted": 1}, {"atoms": "Si2–F5", "group": "F", "length_ang": 1.639, "bond_order": 0.6, "charge": -0.6, "hydrogen_bonds_accepted": 0}, {"atoms": "Si2–F6", "group": "F", "length_ang": 1.695, "bond_order": 0.52, "charge": -0.66, "hydrogen_bonds_accepted": 0}, {"atoms": "Si2–H10", "group": "H", "length_ang": 1.471, "bond_order": 0.83, "charge": -0.24}]}], "barrier": {"at_25_C_kJ_per_mol": {"ωB97M-V": 38.4, "PBE0-D3(BJ)": 47.2, "r²SCAN-D4": 32.0, "LC-ωPBE-D3(BJ)": 70.2, "ωB97M-V in C-PCM": 44.0}, "range_over_the_methods_kJ_per_mol": 38.2, "that_range_as_percent_of_ωB97M-V's_barrier": 100, "by_ωB97M-V_it_runs": "from the separate reactants to saddle 3", "its_parts_by_ωB97M-V_kJ_per_mol": {"energy_in_a_vacuum": -43.3, "the_continuum": -0.2, "zero_point_energy": 15.3, "thermal_enthalpy": -8.5, "minus_T_times_entropy": 75.0}, "the_same_rise_by_the_structures'_B3LYP-D4_kJ_per_mol": 67.6}, "rates": [{"celsius": 25, "barrier_by_ωB97M-V_kJ_per_mol": 38.4, "log10_of_the_rate_per_second_with_1_mol_per_L_of_etchant": {"ωB97M-V": 6.1, "PBE0-D3(BJ)": 4.5, "r²SCAN-D4": 7.2, "LC-ωPBE-D3(BJ)": 0.5, "ωB97M-V in C-PCM": 5.1}, "log10_of_the_dilute_rate_constant_from_the_separate_reactants_by_ωB97M-V_L_per_mol_s": 6.1}, {"celsius": 80, "barrier_by_ωB97M-V_kJ_per_mol": 51.3, "log10_of_the_rate_per_second_with_1_mol_per_L_of_etchant": {"ωB97M-V": 5.3, "PBE0-D3(BJ)": 4.0, "r²SCAN-D4": 6.5, "LC-ωPBE-D3(BJ)": 0.6, "ωB97M-V in C-PCM": 4.4}}], "no_reactants'_complex": "By ωB97M-V at 25 °C, the lowest that was found lies above both the separate reactants and a saddle or held point that leads on from it, so it's left out, and the path starts from the separate reactants.", "other_minima": [{"point": "intermediate 4", "what": "an adduct", "molecules": "GeSiH₆OF₂ + HF₂⁻ + 2 H₂O", "free_energy_at_25_C_kJ_per_mol": {"ωB97M-V": 28.2, "PBE0-D3(BJ)": 25.0, "r²SCAN-D4": 20.0, "LC-ωPBE-D3(BJ)": 28.6, "ωB97M-V in C-PCM": 17.8}, "energy_without_thermal_terms_by_ωB97M-V_kJ_per_mol": -42.6, "centre": "Si2", "centre's_charge": 1.34, "centre's_neighbours": [{"atoms": "Si2–Ge4", "group": "GeH₃, which leaves", "length_ang": 2.392, "bond_order": 0.92, "charge": 0.15}, {"atoms": "Si2–F1", "group": "F", "length_ang": 1.704, "bond_order": 0.49, "charge": -0.65, "hydrogen_bonds_accepted": 0, "angle_from_the_leaving_atom": 93}, {"atoms": "Si2–F3", "group": "F", "length_ang": 1.649, "bond_order": 0.59, "charge": -0.6, "hydrogen_bonds_accepted": 0, "angle_from_the_leaving_atom": 118}, {"atoms": "Si2–O9", "group": "OH₂", "length_ang": 1.965, "bond_order": 0.38, "charge": -0.74, "hydrogen_bonds_accepted": 0, "angle_from_the_leaving_atom": 89}, {"atoms": "Si2–H10", "group": "H", "length_ang": 1.476, "bond_order": 0.86, "charge": -0.21, "angle_from_the_leaving_atom": 126}], "imaginary_modes_counted_as_real_per_cm": ["39i"]}], "net_reaction": {"about": "That bond's reaction with the neutral reagent, between separate molecules in the continuum with no explicit water, each at 1 mol/L but for water, which is pure. Against eight measured equilibria, ωB97M-V's net reactions are 28 kJ/mol (109%) too favourable for the four in which HF replaces a borate's OH, and 6 (47%) off on average for the rest. Against the NBS tables (Wagman et al., J. Phys. Chem. Ref. Data 11, Suppl. 2, 1982), ωB97M-V in SMD hydrates a lone HF 14 kJ/mol (43%) too weakly, and a water 4 kJ/mol (16%) too strongly, which by itself makes the side with HF too high.", "smiles": "F + F[SiH](F)[GeH3] >> F[SiH](F)F + [GeH4]", "free_energy_at_25_C_kJ_per_mol": {"ωB97M-V": -138.0, "PBE0-D3(BJ)": -122.1, "r²SCAN-D4": -139.4, "LC-ωPBE-D3(BJ)": -127.5, "CCSD(T)": -138.3, "ωB97M-V in C-PCM": -141.9}, "energy_without_thermal_terms_by_ωB97M-V_kJ_per_mol": -131.9}, "other_saddles_or_held_points": {"about": "These are the structures' own B3LYP-D4 energies, with no thermal terms, above the separate reactants. None is on the paths above.", "list": [{"between": ["the reactants' complex", "intermediate 4"], "is_a_saddle": false, "energy_kJ_per_mol": -24.7, "changing_bonds_ang": ["Si–O 3.37"]}, {"between": ["the products' complex", "an intermediate with the bond broken and a new group on the centre"], "is_a_saddle": true, "energy_kJ_per_mol": -2.1, "changing_bonds_ang": ["Ge–H 2.08", "F–H 1.01", "F–H 5.93", "O–H 1.57", "O–H 1.02"]}, {"between": ["an intermediate with the bond broken and a new group on the centre", "an adduct"], "is_a_saddle": true, "energy_kJ_per_mol": 6.2, "changing_bonds_ang": ["Si–Ge 3.34"]}, {"between": ["intermediate 4", "a side reaction's product"], "is_a_saddle": true, "energy_kJ_per_mol": 35.5, "changing_bonds_ang": ["F–Si 1.78", "O–H 4.62"]}]}, "starts_in_the_search": 8084, "series": ["Si–GeH₃, with H or F on the centre, in which what changes is the number of F groups on the centre", "SiHF₂–GeH₃ with each etchant"], "structures_ang": {"the separate cluster": ["F -2.198 0.396 0.421", "Si -0.675 0.909 0.205", "F -0.264 1.556 1.635", "Ge 0.748 -0.937 -0.296", "H -0.744 2.029 -0.755", "H 2.191 -0.422 -0.421", "H 0.292 -1.558 -1.626", "H 0.650 -1.973 0.837"], "saddle 1": ["F 0.990 -1.712 2.241", "Si -0.223 -1.008 1.405", "F -1.455 -1.973 1.934", "Ge -0.093 -1.464 -0.924", "F 1.576 0.396 0.764", "F 1.054 2.427 -0.204", "O -2.891 0.267 0.054", "O -1.581 2.526 -0.860", "O 3.756 -0.978 0.021", "H -0.575 0.281 2.012", "H -0.141 -0.169 -1.752", "H -1.258 -2.374 -1.370", "H 1.230 -2.194 -1.237", "H -0.630 2.518 -0.611", "H -2.418 1.060 -0.290", "H -3.057 -0.278 -0.728", "H -1.943 3.321 -0.440", "H 1.296 1.503 0.236", "H 3.403 -1.683 -0.541", "H 2.959 -0.465 0.289"], "intermediate 1": ["F -0.029 1.315 2.006", "Si -1.367 0.665 1.059", "F -0.888 -0.867 1.508", "Ge -0.453 1.698 -0.905", "F -2.667 -0.053 0.136", "F 0.927 -1.691 -1.887", "O 1.539 -1.727 0.445", "O -1.891 -1.938 -1.797", "O 2.547 0.587 1.419", "H -2.336 1.297 1.981", "H -1.054 1.182 -2.232", "H 1.083 1.556 -1.005", "H -0.736 3.221 -0.856", "H 0.684 -1.671 0.913", "H 2.011 -0.898 0.731", "H 1.213 -1.685 -0.902", "H -0.922 -1.824 -1.844", "H -2.184 -1.279 -1.138", "H 2.860 1.171 0.711", "H 1.663 0.942 1.659"], "saddle 2": ["F 1.041 3.055 -0.924", "Si 0.898 2.111 0.519", "F 0.303 3.390 1.443", "Ge -1.206 1.249 -0.324", "F 0.807 0.984 1.885", "F 1.770 0.391 -0.688", "O 1.058 -1.830 -0.390", "O 0.235 -1.614 2.102", "O -0.954 -2.167 -2.100", "H 2.349 2.260 0.783", "H -1.819 0.038 0.436", "H -2.342 2.319 -0.309", "H -1.167 0.784 -1.811", "H 1.406 -0.730 -0.548", "H 0.695 -1.861 0.548", "H 0.288 -1.999 -1.009", "H 0.374 -0.638 2.100", "H -0.723 -1.732 2.195", "H -1.349 -1.279 -2.147", "H -1.664 -2.735 -1.762"], "intermediate 2": ["F -0.892 1.285 2.937", "Si -1.310 1.357 1.255", "F 0.453 1.640 0.856", "Ge -0.897 -1.075 1.110", "F -2.981 1.059 1.590", "F -1.664 1.393 -0.495", "O 2.579 -1.631 -0.280", "O -0.347 0.416 -2.553", "O 1.715 0.664 -1.081", "H -1.491 2.845 1.312", "H -0.992 -1.765 -0.293", "H -1.849 -1.966 1.980", "H 0.513 -1.565 1.607", "H -0.589 -0.512 -2.698", "H 2.522 -2.313 -0.969", "H 1.908 -1.886 0.382", "H 0.950 0.506 -1.759", "H -0.948 0.733 -1.832", "H 1.247 1.065 -0.270", "H 2.074 -0.252 -0.799"], "saddle 3": ["F -1.239 3.494 1.345", "Si -1.221 1.848 1.232", "F 0.466 1.796 0.777", "Ge -1.029 -1.457 0.853", "F -2.859 1.633 1.576", "F -1.576 1.686 -0.399", "O 2.487 -1.618 -0.287", "O -0.567 0.035 -2.372", "O 1.622 0.601 -1.193", "H -0.832 1.368 2.569", "H -0.991 -2.104 -0.629", "H -1.850 -2.696 1.469", "H 0.397 -2.108 1.261", "H -0.772 -0.844 -1.997", "H 3.256 -1.524 0.299", "H 1.752 -1.911 0.299", "H 0.792 0.344 -1.757", "H -1.092 0.642 -1.811", "H 1.238 1.098 -0.412", "H 2.016 -0.280 -0.823"], "intermediate 3": ["F -1.715 1.006 0.523", "Si -2.417 -0.337 -0.134", "F -3.124 0.624 -1.335", "Ge 1.396 1.003 -2.099", "F -1.526 -1.125 -1.260", "F -1.652 -1.286 1.094", "O 0.816 -2.377 0.963", "O 2.026 -0.099 0.806", "O 0.422 1.301 2.296", "H -3.730 -0.822 0.317", "H 0.115 1.931 -2.263", "H 1.043 0.001 -3.283", "H 2.392 1.922 -2.934", "H 1.600 -1.030 0.841", "H -0.119 -2.072 0.976", "H 0.902 -2.909 0.156", "H -0.392 1.273 1.754", "H 1.856 0.271 -0.190", "H 0.655 2.240 2.360", "H 1.452 0.486 1.414"], "saddle 4": ["F -1.199 0.973 -1.352", "Si 0.243 1.056 -2.153", "F 0.280 -0.674 -2.182", "Ge 0.455 1.444 2.278", "F 1.580 1.042 -1.209", "F 0.183 2.745 -2.083", "O -2.470 -1.069 0.066", "O -0.355 -1.486 1.563", "O 1.370 -2.234 -0.254", "H 0.309 1.074 -3.623", "H 1.965 1.895 2.106", "H 0.219 2.056 3.722", "H -0.207 2.618 1.444", "H -0.058 -0.435 1.853", "H -2.699 -1.827 -0.495", "H -2.107 -0.398 -0.546", "H 0.354 -1.799 0.906", "H -1.200 -1.379 1.015", "H 2.271 -1.933 -0.057", "H 1.066 -1.671 -1.001"], "the products' complex": ["F -1.254 1.074 -1.553", "Si 0.192 1.119 -2.341", "F 0.317 -0.592 -2.140", "Ge 0.651 1.463 1.985", "F 1.502 1.302 -1.374", "F 0.055 2.801 -2.501", "O -2.670 -1.119 -0.321", "O -0.908 -2.385 1.446", "O 1.391 -1.863 0.031", "H 0.295 0.948 -3.799", "H 0.767 2.859 1.349", "H 0.380 1.613 3.494", "H -0.504 0.689 1.335", "H -0.870 -1.856 2.258", "H -2.058 -1.555 0.314", "H -2.140 -0.414 -0.730", "H -0.049 -2.203 0.989", "H 1.971 0.696 1.787", "H 1.889 -1.191 0.524", "H 1.043 -1.384 -0.752"], "intermediate 4": ["F 3.360 0.129 0.943", "Si 1.873 -0.200 0.177", "F 1.162 1.139 0.826", "Ge 1.580 -2.281 1.321", "F -1.667 3.028 -0.862", "F -2.608 1.884 0.876", "O -1.985 -0.676 0.715", "O -0.349 1.405 -2.468", "O 0.186 -0.535 -0.773", "H 2.430 -0.022 -1.178", "H 2.154 -2.214 2.754", "H 2.354 -3.396 0.579", "H 0.109 -2.739 1.420", "H -2.138 2.461 0.010", "H -1.741 -0.994 1.598", "H -2.242 0.274 0.837", "H -0.869 2.042 -1.914", "H -0.939 1.153 -3.195", "H -0.029 0.168 -1.464", "H -0.640 -0.624 -0.202"]}, "run_times": ["search by a learned potential (OrbMol-v2) plus a model of solvation, 2 runs (12 to 20 atoms): 333 to 1,061 s each on 16 vCPUs (AMD EPYC).", "convergence of saddles, with the descents to their ends, by B3LYP-D4 in C-PCM water, in PySCF, 14 runs (20 atoms): 59 to 961 s each on 8 vCPUs (AMD EPYC, Intel Xeon).", "relaxation of the lowest candidates by B3LYP-D4 in C-PCM water, in PySCF, 6 runs (20 atoms): 289 to 377 s each on 8 vCPUs (AMD EPYC).", "vibrations by B3LYP-D4 in C-PCM water, in PySCF, 10 runs (20 atoms): 265 to 513 s each on 16 vCPUs (AMD EPYC, Intel Xeon).", "def2-TZVPD single points in PySCF, in four functionals in SMD water, and in ωB97M-V also in C-PCM and a vacuum, 16 runs (2 to 20 atoms): 11 to 644 s each on 4 vCPUs (AMD EPYC, Intel Xeon).", "search by a learned potential (OrbMol-v2) plus a model of solvation, 4 runs (2 to 8 atoms): 11 to 22 s each on 4 vCPUs (AMD EPYC).", "relaxation of the lowest candidates by B3LYP-D4 in C-PCM water, in PySCF, 5 runs (2 to 12 atoms): 12 to 105 s each on 4 vCPUs (AMD EPYC).", "vibrations by B3LYP-D4 in C-PCM water, in PySCF, 5 runs (2 to 12 atoms): 7 to 189 s each on 4 vCPUs (AMD EPYC)."]}